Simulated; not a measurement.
{"formula": "Pd7InAs2", "space_group": "I4/mmm", "property": "electric field gradients and quadrupole couplings", "method": {"name": "r²SCAN", "program": "dft", "known_error": "In our tests on 74 crystals, 83 quadrupole couplings of various elements lay typically 10% from the measured ones, and within 25% four times in five, though small ones can be far off."}, "notes": ["The gradients are for atoms at rest. Vzz is the tensor's principal value of largest size. A coupling is the size of eQVzz/h, for the isotope's tabulated quadrupole moment Q (Stone, IAEA, INDC(NDS)-0833, 2021). A site's number counts its element's sites in the structure's order.", "Spin–orbit coupling is left out, which can move the gradients at and beside In. In our tests it moved some heavy elements' by next to nothing, and Bi's in Bi₂Se₃ by over half."], "caution": "Some of these results are doubtful; see the notes after them.", "values": {"sites": {"Pd1": {"Vzz_1e21_V_per_m2": null}, "Pd2": {"Vzz_1e21_V_per_m2": null}, "Pd3": {"Vzz_1e21_V_per_m2": null}, "In": {"Vzz_1e21_V_per_m2": -1.43, "asymmetry": 0.0, "isotope": "115In", "quadrupole_coupling_size_MHz": 26.6, "highest_NQR_line_MHz": 4.44}, "As": {"Vzz_1e21_V_per_m2": -1.81, "asymmetry": 0.0, "Vzz_axis": "along c", "isotope": "75As", "quadrupole_coupling_size_MHz": 13.6, "highest_NQR_line_MHz": 6.81}}}, "structure": {"cell": {"a": 4.028, "c": 20.218}, "sites": [["Pd", "2a", 0, 0, 0], ["Pd", "4d", 0, 0.5, 0.25], ["Pd", "8g", 0, 0.5, 0.1002], ["In", "2b", 0, 0, 0.5], ["As", "4e", 0, 0, 0.1716]], "relaxed_in": "r²SCAN", "starting_structure": "a calculated one from the Alexandria database"}, "ground_state": {"method": "r²SCAN", "program": "dft", "energy_above_hull_meV_per_atom": 25, "magnetic_order": "none"}, "notes_on_the_results": {"notes": ["In 10²¹ V/m², Vzz comes out as −4.71 (asymmetry 0.00) at Pd1, +0.44 (asymmetry 0.00) at Pd2 and +1.89 (asymmetry 0.71) at Pd3. That isn't given as a value, since it's what is left of large parts that cancel, on which our codes have disagreed.", "By Löwdin's projections, As's p orbital along the axis of Vzz holds 1.22 electrons, and the two across it 1.17 each on average. These counts move charge from anions to cations, so they compare only between sites with like neighbours, and to about 0.03 electron. In our tests an imbalance of under 0.2 electron followed the gradient poorly.", "At In, a coarser mesh of k-points may change the gradient by up to a quarter, or by 0.04 × 10²¹ V/m² where it is small."]}, "run_times": {"this_property": ["r²SCAN single point with electric field gradients (10 atoms, 2,700 k-points): 20 s on 16 vCPUs (AMD EPYC).", "r²SCAN single point with electric field gradients (10 atoms, 1,152 k-points): 36 s on 4 vCPUs (AMD EPYC).", "r²SCAN single point (10 atoms, 576 k-points): 40 s on 4 vCPUs (AMD EPYC).", "Together these used 10 vCPU-minutes."]}}